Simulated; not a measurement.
{"formula": "TiCo", "space_group": "Pm-3m", "property": "the elastic constants, and the bulk, shear and Young's moduli, in a hybrid", "method": {"name": "small strains in a hybrid, starting from the crystal as relaxed in PBE0", "program": "dft", "run_in": "PBE0", "in_general": "The crystal is strained slightly along each independent direction, in the hybrid that relaxed it and its own magnetic order. Each cell's atoms are relaxed on a coarse k-mesh, and r²SCAN's change of stress on a fine one corrects for that, except in a magnetic or correlated insulator, or where a strain nearly closes r²SCAN's gap. The moduli are Hill's means at 0 K. The DFT code relaxes the crystal and each strained cell's atoms, and gives the stresses. Our own scripts combine them and fit the constants.", "caveats": ["The DFT code strained the relaxed crystal in PBE0. Its largest moment is 1.79 μB. Its stresses are corrected for a coarse k-mesh by runs of r²SCAN.", "Those differ slightly, which adds to the error of any difference between the runs, and can by itself fail a check."]}, "caution": "Some of these results are doubtful; see the notes after them.", "values": {"bulk_modulus_in_GPa": 150, "shear_modulus_in_GPa": 111, "Young's_modulus_in_GPa": 267}, "structure": {"cell": {"a": 3.018}, "sites": [["Ti", "1a", 0, 0, 0], ["Co", "1b", 0.5, 0.5, 0.5]], "relaxed_in": "PBE0", "starting_structure": "a calculated one from the Materials Project"}, "notes_on_the_results": {"notes": ["The DFT code strained the relaxed crystal in PBE0. Its largest moment is 1.79 μB. Its stresses are corrected for a coarse k-mesh by runs of r²SCAN. r²SCAN has next to no gap there, so a second coarse mesh checks that correction. With unscreened exchange a metal's shear constants may be further off. HSE06 is poor for d metals. In a magnetic alloy or element, PBE0 has several states of the d orbitals, and one of lower symmetry may lie below this one. In our tests in HSE06 one did in four of eight such metals, by 0.04 to 0.21 eV per atom.", "Elastic constants in GPa (atoms relaxed under strains of about 2%): C₁₁ = 284, C₁₂ = 83.1, C₄₄ = 118.", "A polycrystal, by Hill's mean: bulk modulus 150 GPa, shear modulus 111 GPa, Young's modulus 267 GPa, Poisson's ratio 0.20.", "With 2,000 k-points on the coarse mesh in place of 1,458, the bulk and shear moduli are 147 and 105 GPa, and single strains' stiffnesses move by up to 9%.", "Held at PBE0's lattice and not its own, and with its atoms relaxed, r²SCAN gives a bulk modulus of 141 GPa and a shear modulus of 86.2 GPa."], "on_the_method": {"caveats": ["With 2,000 k-points on the coarse mesh in place of 1,458, the bulk and shear moduli are 147 and 105 GPa, and single strains' stiffnesses move by up to 9%.", "r²SCAN has next to no gap there, so a second coarse mesh checks that correction. With unscreened exchange a metal's shear constants may be further off. HSE06 is poor for d metals. In a magnetic alloy or element, PBE0 has several states of the d orbitals, and one of lower symmetry may lie below this one. In our tests in HSE06 one did in four of eight such metals, by 0.04 to 0.21 eV per atom."]}}, "run_times": {"this_calculation": ["r²SCAN relaxation in a fixed cell for the elastic constants, 3 runs (2 atoms, 27×27×27 k-mesh, spin-polarised, 1 step): 19 to 55 s each on 16 vCPUs (Intel Xeon), summing to 2.0 min.", "PBE0 relaxation in a fixed cell for the elastic constants, 3 runs (2 atoms, 1,458 k-points, spin-polarised, 1 step): 1.8 to 3.6 min each on 16 vCPUs, summing to 8.5 min.", "r²SCAN single point for the elastic constants, 5 runs (2 atoms, spin-polarised): from 6 s (1,458 k-points) to 12 s (2,000 k-points) on 4 vCPUs (Intel Xeon), summing to 49 s.", "r²SCAN single point for the elastic constants (2 atoms, 27×27×27 k-mesh, spin-polarised): 30 s on 4 vCPUs (Intel Xeon).", "r²SCAN single point for the elastic constants, 2 runs (2 atoms, 27×27×27 k-mesh, spin-polarised): 35 to 39 s each on 16 vCPUs (Intel Xeon).", "PBE0 single point for the elastic constants, 2 runs (2 atoms, 2,000 k-points, spin-polarised): 2.5 to 3.9 min each on 16 vCPUs.", "Together these used 4.9 vCPU-hours."]}}